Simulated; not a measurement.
{"formula": "SrTiSi2O7", "space_group": "C2", "property": "electric field gradients and quadrupole couplings", "method": {"name": "r²SCAN", "program": "dft", "known_error": "In our tests on 74 crystals, 83 quadrupole couplings of various elements lay typically 10% from the measured ones, and within 25% four times in five, though small ones can be far off."}, "notes": ["The gradients are for atoms at rest. Vzz is the tensor's principal value of largest size. A coupling is the size of eQVzz/h, for the isotope's tabulated quadrupole moment Q (Stone, IAEA, INDC(NDS)-0833, 2021). A site's number counts its element's sites in the structure's order.", "The remaining notes are on the crystal's structure and ground state.", "In a wide-gap oxide of Ti, V, Nb, Ta, Mo or W, the gap in r²SCAN is typically 0 to 15% below the measured edge of absorption, by our tests."], "caution": "Some of these results are doubtful; see the notes after them.", "values": {"sites": {"Sr": {"Vzz_1e21_V_per_m2": 12.1, "asymmetry": 0.82, "isotope": "87Sr", "quadrupole_coupling_size_MHz": 89.3, "highest_NQR_line_MHz": 14.0}, "Ti": {"Vzz_1e21_V_per_m2": -5.17, "asymmetry": 0.1, "Vzz_axis": "at 13° to its shortest bond (to O)", "isotope": "49Ti", "quadrupole_coupling_size_MHz": 30.9, "highest_NQR_line_MHz": 6.61}, "Si": {"Vzz_1e21_V_per_m2": -3.1, "asymmetry": 0.69}, "O1": {"Vzz_1e21_V_per_m2": 7.69, "asymmetry": 0.36, "isotope": "17O", "quadrupole_coupling_size_MHz": 4.76, "highest_NQR_line_MHz": 1.4}, "O2": {"Vzz_1e21_V_per_m2": 6.99, "asymmetry": 0.58, "isotope": "17O", "quadrupole_coupling_size_MHz": 4.33, "highest_NQR_line_MHz": 1.23}, "O3": {"Vzz_1e21_V_per_m2": 6.66, "asymmetry": 0.25, "isotope": "17O", "quadrupole_coupling_size_MHz": 4.12, "highest_NQR_line_MHz": 1.22}, "O4": {"Vzz_1e21_V_per_m2": 6.0, "asymmetry": 0.25, "isotope": "17O", "quadrupole_coupling_size_MHz": 3.71, "highest_NQR_line_MHz": 1.1}}}, "structure": {"cell": {"a": 6.864, "b": 8.371, "c": 4.607, "beta": 99.07}, "sites": [["Sr", "2a", 0, 0, 0], ["Ti", "2a", 0, 0.5924, 0], ["Si", "4c", 0.213, 0.2688, 0.4289], ["O", "2b", 0, 0.1934, 0.5], ["O", "4c", 0.1358, 0.774, 0.2694], ["O", "4c", 0.1644, 0.4338, 0.2402], ["O", "4c", 0.2075, 0.6339, 0.7809]], "relaxed_in": "r²SCAN", "starting_structure": "a calculated one from the Alexandria database"}, "ground_state": {"method": "r²SCAN", "program": "dft", "energy_above_hull_meV_per_atom": 59, "magnetic_order": "none"}, "notes_on_the_results": {"notes": ["Where the asymmetry is near 1, Vzz's sign and axis say little.", "The remaining notes are on the crystal's structure and ground state.", "Another structure of this formula, one from the Materials Project in space group Cmcm, lies 46 meV per atom below the crystal."]}, "run_times": {"this_property": ["r²SCAN single point with electric field gradients (11 atoms, 324 k-points): 26 s on 4 vCPUs (Intel Xeon)."]}}